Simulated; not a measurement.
{"formula": "HfZr2C3", "space_group": "P-3m1", "property": "electric field gradients and quadrupole couplings", "method": {"name": "r²SCAN", "program": "dft", "known_error": "In our tests on 74 crystals, 83 quadrupole couplings of various elements lay typically 10% from the measured ones, and within 25% four times in five, though small ones can be far off."}, "notes": ["The gradients are for atoms at rest. Vzz is the tensor's principal value of largest size. A coupling is the size of eQVzz/h, for the isotope's tabulated quadrupole moment Q (Stone, IAEA, INDC(NDS)-0833, 2021). A site's number counts its element's sites in the structure's order.", "Spin–orbit coupling is left out, which can move the gradients at and beside Hf. In our tests it moved some heavy elements' by next to nothing, and Bi's in Bi₂Se₃ by over half."], "caution": "Some of these results are doubtful; see the notes after them.", "structure": {"cell": {"a": 3.315, "c": 8.122}, "sites": [["Hf", "1a", 0, 0, 0], ["Zr", "2d", "1/3", "2/3", 0.3321], ["C", "1b", 0, 0, 0.5], ["C", "2d", "1/3", "2/3", 0.8365]], "relaxed_in": "r²SCAN", "starting_structure": "a calculated one from the Open Quantum Materials Database"}, "values": {"sites": {"Hf": {"Vzz_1e21_V_per_m2": 0.4, "asymmetry": 0.0, "Vzz_axis": "along c", "isotope": "177Hf", "quadrupole_coupling_size_MHz": 32.7, "highest_NQR_line_MHz": 7.01}, "Zr": {"Vzz_1e21_V_per_m2": -0.09, "asymmetry": 0.0, "isotope": "91Zr", "quadrupole_coupling_size_MHz": 0.389, "highest_NQR_line_MHz": 0.117}, "C1": {"Vzz_1e21_V_per_m2": -0.01}, "C2": {"Vzz_1e21_V_per_m2": 0.01}}}, "ground_state": {"method": "r²SCAN", "program": "dft", "energy_above_hull_meV_per_atom": 3, "magnetic_order": "none"}, "notes_on_the_results": {"notes": ["At Zr, C1 and C2, a coarser mesh of k-points may change the gradient by up to a quarter, or by 0.04 × 10²¹ V/m² where it is small.", "At C1 the asymmetry comes out as 0.00. Only Vzz is given as a value, and it shows only that the gradient is near zero, since in a metal so small a one may be mostly the k-mesh's noise.", "At C2 the asymmetry comes out as 0.00. Only Vzz is given as a value, and it shows only that the gradient is near zero, since in a metal so small a one may be mostly the k-mesh's noise."]}, "run_times": {"this_property": ["r²SCAN single point with electric field gradients (6 atoms, 5,880 k-points): 8 s on 16 vCPUs (AMD EPYC).", "r²SCAN single point with electric field gradients (6 atoms, 2,888 k-points): 16 s on 4 vCPUs (AMD EPYC).", "Together these used 3.2 vCPU-minutes."]}}